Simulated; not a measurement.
{"material": "amorphous Si₆₁Ti₁₈P₁₄Zr₇ oxide", "family": "silicate glasses and oxynitrides", "design": {"base": "Si", "second": "Zr", "second_percent": 7, "third": "P", "third_percent": 14, "fourth": "Ti", "fourth_percent": 18, "nitrogen": 0}, "nominal_atomic_percent": {"O": 67.43, "P": 4.56, "Si": 19.87, "Ti": 5.86, "Zr": 2.28}, "method": "One cell of this glass, which learned potentials quenched from the melt and DFT then relaxed. One cell's values scatter about the glass's. Springs kept the hot anions from pairing. So fast a quench leaves more disorder than a real glass has, and the composition may really crystallise or unmix. VASP then calculated the cells in r²SCAN+rVV10 at one k-point, without spin. A cell counts as relaxed if no force is over 0.15 eV/Å. A learned potential proposes how the ions follow a strain or a field, and directions in which it slides are pinned. That can leave one cell's modulus a fifth too high. The moduli are Voigt's averages, an upper bound. Neighbours are counted within 1.32 times the cation's usual distance to its three nearest anions, and their means are over the cations. The mean bond length averages each kind of bond's median. The formation energy is from the elements' crystals and molecules, whose runs had their own cutoff and k-meshes, with no correction. The electrons' responses are plain r²SCAN's. The spectrum is of independent electrons on a finer mesh, with the empty bands raised by HSE06's shift. Tauc's line is fitted where α is 30,000 to 200,000 per cm, and no gap is given where it ends well below the cells' lowest transitions. The index is at 633 nm, from ε∞ in a finite field, with that spectrum's dispersion.", "check_against_measurements": {"summary": "Against measurements on dense films and bulk glasses of oxides and oxynitrides, this method's mean error, and its root-mean-square error in a change, were: density 1% low and 5% (45 cases); Young's modulus 18% low and 21% (29 cases); index 1% high and 3% (34 cases); dielectric constant κ 3% low and 37% (76 cases); Tauc gap 13% low and 23% (31 cases, and 1 with no value). Over amorphous materials of all sorts, they were 1% high and 2% for 50 bond lengths, and 1% high and 13% for 53 coordination numbers. No formation energy or thermal conductivity was compared.", "properties": {"density": {"bar": "met", "least_change_taken_as_resolved": "12%"}, "Young's modulus": {"bar": "missed, with an error in a change of 21% (23% among films), against a bar of 11% and 64% for predicting no change", "least_change_taken_as_resolved": "26%"}, "refractive index": {"bar": "missed, with an error in a change of 4.1% among films, against a bar of 3.5% and 19% for predicting no change", "least_change_taken_as_resolved": "7%"}, "dielectric constant κ": {"bar": "missed, with an error in a change of 37% (45% among films), against a bar of 15% and 90% for predicting no change", "least_change_taken_as_resolved": "57%"}, "Tauc gap": {"bar": "missed, with an error in a change of 23%, against a bar of 9% and 39% for predicting no change", "least_change_taken_as_resolved": "26%"}, "mean bond length": {"bar": "missed, with an error in a change of 2.7% among films, against a bar of 2% and 22% for predicting no change", "least_change_taken_as_resolved": "4%"}, "mean coordination number": {"bar": "missed, with an error in a change of 13% (15% among films), against a bar of 10% and 69% for predicting no change", "least_change_taken_as_resolved": "17%"}}}, "atoms_in_the_cell": {"O": 66, "P": 4, "Si": 20, "Ti": 6, "Zr": 2}, "density_g_per_cm3": 2.58, "youngs_modulus_gpa": 55.418, "mean_coordination": 4.281, "mean_bond_length_angstrom": 1.702, "formation_energy_ev_per_atom": -2.954, "static_dielectric_constant": 5.568, "refractive_index": 1.618, "tauc_gap_ev": 4.723, "bulk_modulus_gpa": 37.896, "shear_modulus_gpa": 22.056, "electronic_dielectric_constant": 2.558, "hse06_gap_between_levels_at_gamma_ev": 4.291, "failures": [], "structure_from_the_learned_potential": {"cubic_cell_side_angstrom": 11.214, "positions_angstrom": {"O": [[3.289, 1.734, 3.671], [3.07, 4.642, 1.001], [10.415, 8.423, 3.214], [9.286, 10.794, 3.182], [8.909, 3.184, 8.296], [0.113, 5.777, 4.964], [6.397, 4.36, 9.619], [1.283, 7.002, 7.287], [7.161, 10.978, 5.629], [7.471, 2.543, 5.426], [9.764, 3.939, 5.889], [8.042, 5.264, 6.947], [5.697, 9.247, 2.205], [6.943, 1.38, 7.647], [3.925, 6.755, 2.258], [2.923, 7.051, 9.533], [2.301, 2.272, 7.946], [3.828, 3.612, 5.308], [3.302, 0.411, 9.586], [9.305, 0.594, 8.631], [1.47, 4.929, 10.21], [1.886, 6.859, 0.725], [7.813, 6.865, 8.975], [0.66, 3.388, 0.976], [7.617, 9.06, 7.43], [7.26, 9.164, 0.236], [2.319, 9.537, 5.816], [7.915, 7.705, 2.925], [5.373, 10.673, 0.134], [0.971, 1.029, 2.61], [0.281, 10.532, 7.428], [0.092, 10.36, 4.771], [5.184, 1.415, 5.45], [10.576, 5.259, 8.048], [4.129, 8.533, 4.372], [9.046, 9.247, 5.318], [2.643, 10.365, 3.465], [3.39, 4.781, 7.556], [8.248, 4.31, 3.558], [10.26, 6.157, 2.445], [1.762, 5.606, 2.836], [5.507, 3.126, 3.282], [2.501, 2.533, 10.588], [6.302, 5.99, 1.906], [3.996, 6.105, 5.679], [0.273, 7.14, 9.696], [1.742, 0.869, 5.82], [5.73, 4.445, 6.718], [5.261, 6.8, 8.101], [9.437, 1.693, 1.704], [5.181, 2.355, 10.967], [7.216, 0.023, 1.68], [10.981, 3.402, 3.663], [11.048, 1.856, 7.224], [6.56, 8.376, 5.091], [3.207, 0.595, 1.344], [1.689, 8.105, 3.887], [9.928, 7.735, 7.599], [9.489, 7.921, 0.739], [9.461, 10.551, 0.536], [1.189, 3.548, 5.834], [7.164, 3.6, 0.9], [9.103, 9.095, 9.593], [7.572, 1.968, 10.111], [6.289, 5.528, 4.4], [0.646, 0.888, 9.505]], "P": [[2.764, 9.081, 4.336], [4.28, 4.72, 6.28], [6.347, 10.038, 1.132], [2.769, 6.011, 1.742]], "Si": [[8.162, 1.777, 8.634], [2.146, 1.511, 9.358], [6.704, 1.262, 6.027], [10.859, 0.605, 8.244], [1.073, 10.616, 6.004], [9.372, 4.425, 7.399], [8.86, 0.204, 1.765], [9.322, 7.473, 2.285], [6.593, 3.152, 10.699], [11.128, 4.172, 5.055], [2.533, 0.638, 2.797], [8.875, 9.165, 11.152], [4.555, 2.454, 4.363], [11.137, 6.807, 8.115], [1.322, 2.195, 6.665], [7.507, 9.395, 5.839], [9.98, 9.72, 4.139], [8.561, 8.164, 8.374], [1.639, 6.552, 10.324], [1.911, 3.854, 0.091]], "Ti": [[6.568, 5.657, 8.317], [6.719, 4.414, 2.494], [4.222, 0.872, 11.105], [7.498, 4.389, 5.188], [0.439, 6.725, 3.502], [11.049, 2.381, 2.219]], "Zr": [[5.901, 7.368, 3.439], [3.279, 6.827, 7.573]]}}, "structure_relaxed_by_dft": {"cubic_cell_side_angstrom": 11.248, "positions_angstrom": {"O": [[3.532, 1.708, 3.638], [3.056, 4.588, 1.015], [10.473, 8.47, 3.205], [9.295, 10.812, 3.18], [8.925, 3.182, 8.287], [0.137, 5.815, 4.976], [6.417, 4.376, 9.62], [1.27, 6.974, 7.289], [7.345, 11.054, 5.727], [7.554, 2.538, 5.588], [9.82, 3.927, 5.877], [7.976, 5.202, 6.888], [5.67, 9.371, 2.177], [6.949, 1.356, 7.797], [3.974, 6.67, 2.231], [2.937, 7.069, 9.494], [2.286, 2.265, 7.967], [3.704, 3.393, 5.581], [3.26, 0.351, 9.582], [9.338, 0.6, 8.682], [1.534, 4.906, 10.194], [1.953, 6.835, 0.668], [7.83, 6.84, 8.939], [0.632, 3.397, 0.934], [7.651, 9.053, 7.44], [7.303, 9.185, 0.285], [2.303, 9.568, 5.794], [7.967, 7.865, 2.935], [5.46, 10.731, 0.052], [1.108, 1.133, 2.664], [0.276, 10.569, 7.411], [0.093, 10.435, 4.743], [5.259, 1.334, 5.606], [10.52, 5.273, 8.029], [4.106, 8.504, 4.393], [9.119, 9.243, 5.331], [2.72, 10.413, 3.474], [3.386, 4.785, 7.729], [8.149, 4.349, 3.586], [10.26, 6.195, 2.496], [1.743, 5.643, 2.8], [5.66, 3.347, 3.805], [2.483, 2.483, 10.618], [6.451, 6.154, 1.865], [3.807, 5.929, 5.69], [0.28, 7.096, 9.706], [1.758, 0.888, 5.805], [5.654, 4.413, 6.702], [5.286, 6.815, 7.992], [9.519, 1.693, 1.725], [5.154, 2.315, 10.802], [7.257, 0.054, 1.652], [11.041, 3.48, 3.635], [11.079, 1.845, 7.217], [6.566, 8.555, 5.069], [3.29, 0.584, 1.328], [1.686, 8.173, 3.832], [9.97, 7.764, 7.628], [9.548, 7.951, 0.742], [9.495, 10.583, 0.529], [1.181, 3.571, 5.853], [6.898, 3.597, 0.963], [9.089, 9.087, 9.628], [7.666, 2.057, 10.217], [6.258, 5.751, 4.401], [0.627, 0.876, 9.514]], "P": [[2.767, 9.114, 4.325], [4.157, 4.622, 6.404], [6.381, 10.11, 1.106], [2.782, 5.986, 1.718]], "Si": [[8.206, 1.795, 8.722], [2.129, 1.485, 9.368], [6.791, 1.249, 6.169], [10.882, 0.601, 8.246], [1.069, 10.671, 5.986], [9.344, 4.409, 7.346], [8.906, 0.213, 1.762], [9.359, 7.535, 2.298], [6.554, 3.166, 10.708], [11.169, 4.204, 5.061], [2.657, 0.658, 2.801], [8.912, 9.186, 11.192], [4.611, 2.416, 4.59], [11.153, 6.785, 8.122], [1.323, 2.206, 6.668], [7.591, 9.454, 5.865], [10.02, 9.755, 4.136], [8.59, 8.16, 8.388], [1.674, 6.53, 10.303], [1.91, 3.826, 0.063]], "Ti": [[6.575, 5.654, 8.283], [6.659, 4.568, 2.504], [4.23, 0.823, 11.058], [7.256, 4.339, 5.151], [0.441, 6.758, 3.509], [11.134, 2.401, 2.233]], "Zr": [[5.951, 7.511, 3.44], [3.279, 6.872, 7.543]]}}, "run_times": ["melt and quench on the learned potential PET-MAD-S 1.6 (with VASP's single points, to correct its pressure), 6 runs (98 to 102 atoms): 6,353 to 11,999 s each on 4 vCPUs (AMD EPYC).", "r²SCAN+rVV10 relaxation in VASP, 6 runs (98 to 102 atoms): 330 to 1,077 s each on 16 vCPUs (AMD EPYC).", "r²SCAN response to a field in VASP, 4 runs (98 to 102 atoms): 1,344 to 2,143 s each on 16 vCPUs (AMD EPYC).", "r²SCAN+rVV10 force constants in VASP, 4 runs (98 to 102 atoms): 536 to 916 s each on 16 vCPUs (AMD EPYC).", "r²SCAN+rVV10 elastic constants in VASP, 5 runs (98 to 101 atoms): 759 to 1,247 s each on 16 vCPUs (AMD EPYC, Intel Xeon).", "HSE06 levels in VASP, 4 runs (98 to 102 atoms): 136 to 199 s each on 16 vCPUs (AMD EPYC, Intel Xeon).", "r²SCAN optical spectrum in VASP, 4 runs (98 to 102 atoms): 550 to 1,070 s each on 16 vCPUs (AMD EPYC).", "r²SCAN response to a field in VASP (again, by damped steps, as the Born charges had missed their sum rule), 2 runs (98 to 102 atoms): 1,804 to 2,751 s each on 16 vCPUs (AMD EPYC).", "r²SCAN+rVV10 elastic constants in VASP, with no result: 993 s on 16 vCPUs (AMD EPYC)."]}